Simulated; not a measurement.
{"material": "amorphous Al₈₉Ba₁₁ oxynitride with 43% N", "nominal_atomic_percent": {"Al": 40.65, "Ba": 5.02, "N": 23.36, "O": 30.96}, "how_its_cells_were_made": "The learned potential PET-MAD-S 1.6 cooled 6 melts of about 102 atoms (starting temperature 3600 to 3900 K) at 80 to 85 K/ps, with its pressure corrected to DFT's, to 45% of their starting temperature, and then to 300 K in a few ps. VASP, in r²SCAN+rVV10 without spin, then relaxed each glass's atoms and volume at 0 K. Springs kept the hot anions from pairing. So fast a quench leaves more disorder than a real glass has, and the composition may really crystallise or unmix.", "cell": "Number 4 of 6. One cell's values scatter about the glass's.", "atoms_in_the_cell": {"Al": 42, "Ba": 5, "N": 24, "O": 32}, "structure": {"method": "A learned potential's quench, last relaxed in r²SCAN+rVV10 by our DFT code.", "cubic_cell_side_angstrom": 10.733, "positions_angstrom": {"Al": [[10.7, 1.01, 8.96], [2.09, 2.99, 10.57], [9.93, 3.89, 10.37], [1.04, 5.7, 8.57], [3.84, 6.76, 9.72], [4.36, 0.45, 1.6], [1.8, 0.32, 6.35], [8.94, 0.24, 2.76], [1.09, 3.05, 6.76], [5.45, 6.24, 0.97], [3.5, 3.15, 5.34], [2.81, 10.63, 3.96], [1.07, 8.32, 7.32], [1.96, 8.14, 4.48], [7.54, 9.66, 4.45], [9.88, 1.52, 0.61], [4.4, 5.56, 4.14], [8.69, 6.86, 0.09], [9.38, 1.42, 6.06], [1.37, 5.35, 5.49], [5.11, 8.71, 5.19], [10.02, 8.82, 2.21], [9.35, 4.47, 6.43], [5.43, 4.01, 9.92], [4.03, 9.41, 7.84], [9.83, 6.49, 4.08], [7.41, 6.31, 4.75], [4.82, 1.02, 6.03], [0.31, 8.66, 10.19], [4.24, 3.31, 1.99], [3.36, 6.66, 6.79], [6.25, 3.98, 6.53], [10.39, 9.49, 5.01], [4.75, 1.47, 9.33], [3.69, 9.09, 0.19], [4.05, 7.88, 2.57], [3.57, 4.09, 8.22], [7.91, 2.61, 8.53], [6.8, 10.69, 7.17], [9.23, 8.94, 8.24], [1.44, 0.14, 1.03], [7.25, 7.63, 2.67]], "Ba": [[7.67, 3.67, 2.35], [0.81, 2.48, 3.23], [1.29, 5.95, 1.6], [6.81, 6.74, 7.84], [7.32, 9.94, 0.01]], "N": [[10.5, 10.69, 1.85], [9.02, 0.09, 4.73], [10.12, 7.75, 0.8], [1.36, 10.02, 4.92], [3.78, 3.04, 9.74], [1.75, 7.16, 6.04], [10.07, 10.08, 9.4], [8.29, 6.2, 3.16], [3.71, 9.0, 4.04], [6.75, 8.04, 4.64], [0.35, 1.36, 7.06], [2.94, 5.81, 8.44], [7.86, 4.05, 7.39], [0.65, 7.46, 8.86], [2.69, 0.56, 2.28], [5.05, 0.34, 7.79], [4.58, 8.03, 6.76], [3.74, 7.17, 0.79], [0.37, 4.72, 7.09], [1.05, 1.46, 10.5], [3.2, 1.16, 5.3], [9.37, 2.28, 9.59], [10.72, 8.1, 3.78], [8.09, 9.33, 2.64]], "O": [[5.28, 4.34, 7.95], [0.9, 4.4, 9.93], [0.38, 5.33, 4.02], [8.75, 5.14, 10.56], [5.43, 4.39, 1.07], [6.09, 5.24, 5.21], [3.54, 5.21, 5.73], [5.25, 1.87, 1.98], [5.31, 2.68, 5.81], [8.29, 1.31, 1.56], [4.81, 9.39, 1.62], [2.58, 3.56, 1.43], [5.4, 5.87, 9.9], [1.74, 3.56, 5.15], [7.96, 1.27, 7.23], [4.34, 0.21, 10.52], [9.52, 3.01, 5.33], [5.41, 6.6, 2.82], [8.44, 7.75, 9.34], [8.91, 6.08, 5.7], [4.21, 8.5, 9.34], [10.12, 3.24, 1.28], [2.82, 2.96, 7.19], [7.62, 9.29, 7.58], [2.97, 6.66, 3.53], [7.01, 7.23, 0.9], [4.13, 3.87, 3.66], [6.36, 2.43, 9.52], [6.09, 10.5, 5.42], [2.28, 9.77, 7.56], [1.89, 9.33, 0.22], [10.21, 8.92, 6.71]]}}, "density": {"method": "The volume that VASP's r²SCAN+rVV10 gave after the learned potential's quench.", "known_error": "It was 4% from the measured density (root mean square) in 45 oxide glasses and dense films.", "g_per_cm3": 3.58}, "thermal_conductivity": {"method": "Calculated by the harmonic theory of Allen and Feldman, in r²SCAN+rVV10 without spin, by our plane-wave PAW DFT code. That relaxed the cell's atoms again at its volume, to 0.003 eV/Å, and found its force constants by perturbation theory, at 500 eV and Γ. They were interpolated to 4×4×4 wavevectors, with the long-ranged forces of the Born charges. A mode's diffusivity sums its couplings to the others by the heat flux, and we gave that sum's delta function a Gaussian's standard deviation of 1.5 meV, which is four spacings of the lower half of the modes. The modes have Bose–Einstein statistics, and the structure is frozen at every temperature. Anharmonicity, the long free paths of sound waves, any electrons' heat and a film's interfaces are left out.", "known_error": "It usually reads low, and it failed its check on films. For about 55 bulk oxide glasses at room temperature, it gave a median 0.8 of the measured value, and 0.65 to 1.1 for eight in ten. About a quarter of those were measured as diffusivities, which we multiplied by our own heat capacities. For 19 oxide and nitride films the median was 0.8 too, but that range was 0.5 to 1.6, and it predicted the changes between one laboratory's films no better than assuming none. In–Zn and In–Ga–Zn oxides read 0.45 to 0.75, and no oxide of Hf or Zr could be checked. Other temperatures are nearly unchecked, and the cold values can be much lower still, as Si₃N₄'s was at 100 K.", "at_300_k_w_per_m_k": 1.18, "along_x_y_and_z_at_300_k_w_per_m_k": [1.13, 1.23, 1.17], "by_temperature_w_per_m_k": {"100 K": 0.43, "150 K": 0.701, "200 K": 0.91, "250 K": 1.06, "300 K": 1.18, "400 K": 1.32, "500 K": 1.41, "600 K": 1.46}}, "dielectric_response": {"method": "Perturbation theory in r²SCAN+rVV10 by our DFT code, on a shifted 2×2×2 mesh, with the ions' part from the harmonic modes at Γ. One soft mode can dominate that part in a cell.", "known_error": "These weren't themselves checked against measurements. In 356 oxide cells both constants were a median 2% above those of a method in VASP, whose static constant erred by about 25% against measured oxides. That one was 1.6 to 1.8 times too high for five of nine films with much La or Zr, and only 0.4 to 0.6 of the four highest measured constants, those of Nb₂O₅, SrTa₂O₆, LaLuO₃ and a bismuth borate.", "electronic_dielectric_constant": 3.56, "static_dielectric_constant": 10.1, "mean_born_charges_e": {"Al": 2.59, "Ba": 2.75, "N": -2.35, "O": -2.07}}, "run_times": ["r²SCAN+rVV10 relaxation, perturbation theory with a field and Allen–Feldman sums in our DFT code (103 atoms): 426 s on 16 vCPUs (AMD EPYC)."]}